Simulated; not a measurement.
{"title": "Diffusion of La through Ta, by vacancies", "series": ["Guests in Ta, on the host's site", "La in elemental metals, on the host's site"], "method": "Plane-wave PAW DFT in our DFT code, in a neutral periodic cell of the ideal crystal, of fixed size, at 0 K, with no zero-point energy or spin–orbit coupling. The learned potential PET-OMat-S 1.0 proposed starting structures, and gives none of the values. r²SCAN relaxed them with quicker settings: a 2×2×2 k-mesh, a smearing of 0.2 eV, coarser grids, larger cores for a host's late metals, and plane waves that fade out around 390 eV. r²SCAN's energies are single points at those structures, on a 5×5×5 mesh (interpolated from a coarser one) with that cutoff at 390 eV and a search for lower electronic and magnetic states, and are extrapolated from a smearing of 0.1 eV to none. PBEsol, RPBE and optB86b-vdW gave single points on the coarse mesh, with spin only where r²SCAN has moments and with those structures stretched to each one's own lattice, and take r²SCAN's correction for the mesh. Tantalum has 13 valence electrons.", "search": "The potential found 3 forms and tried 22 paths between them. r²SCAN then made 4 relaxations, screened the saddles that could matter by single points, and made 2 climbing-image elastic bands, from bent starts. No saddle's vibrations were calculated. The search allows one vacancy, within 5.2 Å of the guest, and at most one host atom on a wrong site, so it leaves out clusters of vacancies. This is diffusion through the perfect lattice, while in a real film grain boundaries are often much faster.", "definitions": "The migration barrier is the highest saddle of the lowest path found on which the guest can travel without end, over the defect's lowest form. The pair has to travel as a whole, so the vacancy must also get round the guest, or leave it and come back. A binding energy is positive where the two attract. The activation energies are the highest saddle over the lone guest on its site, with and without the cost of making the vacancy, and hold at low temperature while few guests are paired. But where a vacancy costs less than the binding energy, most guests on these sites are paired in equilibrium, so the one with equilibrium vacancies counts from the pair, and equals the migration barrier. Clusters aren't allowed for. A guest that prefers another sort of site has to pay that difference too. A removed host atom joins the host. A relaxation volume is by how much the defect would swell a free crystal, and directions are on the conventional cell's three axes.", "known_errors": "Against measurements, the main method's activation energies were 7% off on average (0.23 eV, and at worst 32% too low, for Pt in Pt) for self-diffusion in 9 metals, and 6% off on average (0.22 eV, and at worst 17% too high, for Al in Zr) for 14 solutes in Ni, W, Ti and Zr. Differences between guests in one host were off by 0.28 eV, which is 74% of their mean size, and 10 of the 11 over 0.3 eV had the right sign. That misses our mark for the differences. The barrier wasn't checked apart from the other terms. In tests, a final mesh 1.6 times as dense moved 9 barriers by 0.01 eV on average (0.4% of their size, and 0.03 eV at most), and 21 vacancies' formation energies by 0.03 eV on average (1.4% of their size, and 0.13 eV at most). Cells of twice the size moved 14 barriers by 0.09 eV on average (3.0% of their size, and 0.39 eV at most), and 12 vacancies' formation energies by 0.07 eV on average (2.3% of their size, and 0.29 eV at most). VASP in our DFT code's place moved 7 barriers by 0.01 eV on average (0.3% of their size, and 0.02 eV at most), and 4 vacancies' formation energies by 0.01 eV on average (0.3% of their size, and 0.02 eV at most). The search can miss a lower path or form. Of 53 routes that a test searched again, twice as hard and with other potentials, 4 ended with a saddle or a resting form over 0.1 eV lower, and 2 with one that much higher, by up to 23% of the barrier. Binding energies are less sure in proportion. The denser mesh moved 7 of them by 0.03 eV on average (9% of their size, and 0.06 eV at most), and the larger cells moved 10 by 0.04 eV (10%, and 0.14 eV at most).", "host": {"name": "Ta", "structure": "body-centred cubic", "space_group": "Im-3m (229)", "r²SCAN lattice constants, Å": [3.305, 3.305, 3.305], "r²SCAN bulk modulus, GPa": 201, "supercell": "108 sites, at least 14.02 Å from their images"}, "values": {"migration barrier, eV": {"r²SCAN": 1.6, "PBEsol": 1.52, "RPBE": 1.43, "optB86b-vdW": 1.48}, "vacancy's formation energy, eV": {"r²SCAN": 3.17, "PBEsol": 3.27, "RPBE": 2.95, "optB86b-vdW": 3.19}, "activation energy with equilibrium vacancies, eV": {"r²SCAN": 3.27, "PBEsol": 3.4, "RPBE": 3.0, "optB86b-vdW": 3.28}, "binding energy of the lowest pair, eV": {"r²SCAN": 1.5, "PBEsol": 1.4, "RPBE": 1.39, "optB86b-vdW": 1.39}, "activation energy at a fixed concentration of vacancies, eV": {"r²SCAN": 0.1, "PBEsol": 0.13, "RPBE": 0.05, "optB86b-vdW": 0.09}, "r²SCAN binding energy of a pair 4.67 Å apart, partly with the quicker settings, eV": 0.09, "the path's highest hop that moves the guest": {"in which": "an atom of Ta moves 2.51 Å", "its top over the lowest pair, eV": {"r²SCAN": 1.6, "PBEsol": 1.52, "RPBE": 1.43, "optB86b-vdW": 1.48}}, "directions": "That barrier is for travel in all three dimensions.", "agreement": "r²SCAN, PBEsol, RPBE and optB86b-vdW put the migration barrier from 1.43 to 1.60 eV, a spread of 11% of r²SCAN's value."}, "rates": {"about": "Each is log₁₀ of a rate in s⁻¹, as ν exp(−E/kT) with that functional's energy. ν is 2.6 THz, the frequency in a sine-shaped well of the limiting hop's r²SCAN height, length and mass. That leaves out the entropy and the number of equivalent hops, which can add two or more decades, and an error of 0.1 eV is 0.75 decades at 400 °C.", "one pair's passages over the highest saddle": {"100 °C": {"r²SCAN": -9.2, "PBEsol": -8.2, "RPBE": -6.9, "optB86b-vdW": -7.6}, "400 °C": {"r²SCAN": 0.4, "PBEsol": 1.0, "RPBE": 1.7, "optB86b-vdW": 1.3}, "800 °C": {"r²SCAN": 4.9, "PBEsol": 5.3, "RPBE": 5.7, "optB86b-vdW": 5.4}}, "one guest atom's, with equilibrium vacancies": {"100 °C": {"r²SCAN": -31.7, "PBEsol": -33.5, "RPBE": -28.0, "optB86b-vdW": -31.8}, "400 °C": {"r²SCAN": -12.1, "PBEsol": -13.0, "RPBE": -10.0, "optB86b-vdW": -12.1}, "800 °C": {"r²SCAN": -2.9, "PBEsol": -3.6, "RPBE": -1.6, "optB86b-vdW": -3.0}}}, "the lowest form, in r²SCAN": {"form": "The guest lies off the sites, 0.95 Å from the nearest. Empty sites: Ta (0.9 Å from the guest), Ta (1.9 Å from the guest).", "guest's nearest atoms' distances, Å": {"Ta": [2.81, 2.82, 2.82, 2.99, 3.0, 3.0, 3.3, 3.3, 3.3]}, "guest's Bader charge, e": 0.39, "guest's Bader volume, Å³": 22.1, "guest's moment, μB": 0.0, "relaxation volume, Å³": 0.9, "atoms around the guest (x y z from it, Å)": "Ta -2.30 1.14 -1.14; Ta 1.13 1.14 2.31; Ta 1.13 -2.31 -1.14; Ta 2.88 -0.56 0.56; Ta -0.56 2.89 0.57; Ta -0.56 -0.57 -2.89; Ta -2.19 -2.20 -1.11; Ta -2.19 1.11 2.20; Ta 1.11 -2.20 2.20"}, "the highest saddle, in r²SCAN": {"on a hop in which": "an atom of Ta moves 2.51 Å", "that atom's nearest atoms' distances, Å": {"Ta": [2.67, 2.84, 2.84, 2.84, 2.86, 2.98, 3.16, 3.18], "La": [3.19]}, "guest's nearest atoms' distances, Å": {"Ta": [2.86, 2.87, 2.96, 3.0, 3.08, 3.08, 3.12, 3.19, 3.21, 3.23, 3.26, 3.5, 3.51, 3.57]}, "guest's Bader charge, e": 0.37, "guest's Bader volume, Å³": 20.9, "guest's moment, μB": 0.0, "relaxation volume, Å³": 1.8, "atoms around the guest (x y z from it, Å)": "Ta -1.91 1.56 -1.45; Ta 1.55 -1.93 -1.45; Ta 1.59 1.59 1.93; Ta -1.85 -1.85 -1.47; Ta -1.83 1.53 1.95; Ta 1.52 -1.84 1.95; Ta -0.13 -0.12 -3.11; Ta 2.14 2.17 -0.94; Ta -1.82 -1.82 1.91; Ta 3.22 -0.21 0.23; Ta -0.21 3.24 0.23; Ta -3.48 -0.15 0.26"}, "path": {"about": "Energies here are r²SCAN's with the quicker settings, over form A, which is the lowest with the final ones. These hops can be repeated without end, and each round advances the guest by 0.95 Å along [1 -1 -1] on average.", "forms": {"A": {"energy, eV": 0.0, "form": "The guest lies off the sites, 0.95 Å from the nearest. Empty sites: Ta (0.9 Å from the guest), Ta (1.9 Å from the guest)."}, "B": {"energy, eV": 1.41, "form": "The guest is on a site of Ta, 0.04 Å from its centre. Empty site: Ta (4.6 Å from the guest)."}}, "hops": [{"from": "A", "to": "B", "in which": "an atom of Ta moves 2.51 Å", "top, eV": 1.61}, {"from": "B", "to": "A", "in which": "an atom of Ta moves 2.51 Å", "top, eV": 1.61}, {"from": "A", "to": "A", "in which": "the guest moves 0.97 Å", "top, eV": 0.05}]}, "run_times": ["r²SCAN relaxation of the perfect supercell, in our DFT code (108 atoms): 93 s on 16 vCPUs (AMD EPYC).", "r²SCAN single points at the full cutoff, on the fine mesh with a search for lower electronic states, and on the coarse mesh, in our DFT code, 2 runs (107 to 108 atoms): 811 to 995 s each on 16 vCPUs (AMD EPYC).", "single points in PBEsol, RPBE, optB86b-vdW, in our DFT code, 2 runs (107 to 108 atoms): 147 to 170 s each on 8 vCPUs (AMD EPYC).", "relaxations of a reference crystal or molecule in each functional, in our DFT code, 4 runs (1 to 4 atoms): 5 to 21 s each on 8 vCPUs (AMD EPYC).", "a search for forms and paths with the learned potential PET-OMat-S 1.0, which only proposes structures (107 atoms): 186 s on 8 vCPUs (AMD EPYC).", "a stretch of the search for the lowest path, which is many r²SCAN relaxations and elastic bands, in our DFT code (107 atoms): 55 s on one H100.", "r²SCAN single points at the full cutoff, on the fine mesh with a search for lower electronic states, and on the coarse mesh, in our DFT code, 3 runs (107 to 108 atoms): 37 to 43 s each on one H100.", "single points in PBEsol, RPBE, optB86b-vdW, in our DFT code, 2 runs (107 to 108 atoms): 13 to 16 s each on one H100.", "a search for single sites' forms with the learned potential PET-OMat-S 1.0, which only proposes structures, 2 runs (107 to 108 atoms): 66 to 107 s each on 4 vCPUs (AMD EPYC).", "r²SCAN relaxations of one site, in our DFT code, 2 runs (107 to 108 atoms): 90 to 148 s each on 8 vCPUs (AMD EPYC, AMD EPYC 9755)."]}